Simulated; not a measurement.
{"formula": "LaMnO4", "space_group": "P2_1/c", "property": "a calculation that gave no result", "of": {"calculation": "magnetocrystalline anisotropy", "settings": {"functional": "r2SCAN", "self-consistent": false}}, "method": {"name": "magnetocrystalline anisotropy, for the crystal as relaxed in r²SCAN+U (U = 1.7 eV on Mn)", "program": "dft"}, "notes": ["The remaining notes are on the crystal's structure and ground state.", "In our tests on oxides, the gap in r²SCAN with a U missed measured ones by 0.5 eV on average, and was about as often too wide as too narrow.", "r²SCAN+U can choose the wrong magnetic order, or give one to a crystal that really has none."], "caution": "The crystal's structure or ground state is in some doubt; see the notes after the results.", "structure": {"cell": {"a": 6.666, "b": 7.257, "c": 8.381, "beta": 125.89}, "sites": [["La", "4e", 0.1794, 0.1558, 0.2807], ["Mn", "4e", 0.311, 0.6645, 0.1988], ["O", "4e", 0.1043, 0.6598, 0.6102], ["O", "4e", 0.1821, 0.0015, 0.7525], ["O", "4e", 0.3423, 0.6105, 0.0185], ["O", "4e", 0.394, 0.218, 0.1209]], "relaxed_in": "r²SCAN+U (U = 1.7 eV on Mn)", "starting_structure": "a guess, made by putting other elements into another crystal's structure, and relaxing or resizing it with learned potentials"}, "ground_state": {"method": "r²SCAN+U", "program": "dft", "energy_above_hull_meV_per_atom": 61, "magnetic_order": "ferromagnetic", "kind_of_order_is_decided_in_this_method": false}, "notes_on_the_results": {"notes": ["The anisotropy is not settled, since the spins' response to spin–orbit coupling comes out unstable. An unstable response may be the method's fault, or the calculated collinear order may be no minimum.", "The remaining notes are on the crystal's structure and ground state.", "The magnetic order is undecided, since the lowest states are too close to rank with confidence.", "The gap depends on the order: in r²SCAN+U and on the same k-points, another state, with opposed spins and no net moment, has a gap that is 0.28 eV wider."]}, "run_times": {"this_calculation": ["r²SCAN single point with force-theorem magnetic anisotropy, stopped by an error, 3 runs (24 atoms, 36 k-points, spin-polarised): 32 to 74 s each on 16 vCPUs (AMD EPYC), summing to 2.5 min."]}}